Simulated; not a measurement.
{"material": "amorphous Si₀.₆Ge₀.₄O₂ on monolayer MoS₂", "family": "amorphous insulators on monolayer channels", "design": {"channel": "MoS2", "host": "Si", "guest": "Ge", "share": 0.4, "nitrogen": 0}, "what": "one cell of amorphous Si₀.₆Ge₀.₄O₂", "formula": "Ge15O76Si23", "method": "Quenched from the melt with the learned potential PET-MAD, which also gave the vibrations, and relaxed with its cell in r²SCAN (our DFT code). The gap with vibrations is from one snapshot, so its difference from the gap at rest is noisy. A gap is at Γ. It passes over one filled level for every 20 anions, and up to as many empty ones that are spread over fewer than ten atoms. The optical permittivity is from r²SCAN in VASP.", "check_against_measurements": {"summary": "This method failed its check, against 20 barriers for holes by photoemission on MoS₂ and WS₂ of one or more layers. A change of insulator was 1.31 eV off (root mean square), where 0.5 was allowed and predicting no change gives 1.28. The values were 1.0 eV off, and the worst, one each of TiO₂ and ZnO, 2.5 eV. Three changes of channel on silica were 0.95 eV off, against 0.57. Six conduction edges by internal photoemission were from 0.4 eV too low to 1.4 eV too high. These figures are from before hydrogen was tethered to the anions in the melt. The channel's gap, which the barrier for electrons subtracts, is unchecked, as are the density, the permittivity and the bonds.", "properties": {}}, "caveats": ["By our own rule, a cell is partly crystallised if its cations' strongest Bragg peak is over half a perfect crystal's. Glassy ones have 0.15 to 0.4 of it, and some lie between.", "The hybrid's gaps of these glasses can miss those of real films by about 2 eV either way. Silica's is 9.9 eV against a measured 8.9 (Afanas'ev and Stesmans, 2000)."], "quench_ps": 14.1, "partly_crystallised": false, "density_g_cm3": 2.771, "optical_permittivity_zz": 2.207, "gap_ev": {"r2scan": 4.217, "hse06": 5.426, "dielectric_dependent_pbe0": 8.372, "dielectric_dependent_pbe0_with_vibrations": 7.996}, "cations": {"Ge": {"anions_around": 4.067, "median_bond_angstrom": 1.746}, "Si": {"anions_around": 4.0, "median_bond_angstrom": 1.621}}, "largest_force_left_ev_angstrom": 0.058, "structure_from_learned_potential": {"lattice_angstrom": [[12.044, 0.0, 0.0], [0.0, 12.044, 0.0], [0.0, 0.0, 12.044]], "sites_fractional": [["Ge", 0.6769, 0.1181, 0.4064], ["O", 0.7261, 0.3929, 0.0083], ["O", 0.6905, 0.4488, 0.5343], ["O", 0.8887, 0.5187, 0.614], ["O", 0.4369, 0.383, 0.1687], ["O", 0.1192, 0.8303, 0.6936], ["Ge", 0.8974, 0.9317, 0.432], ["Ge", 0.631, 0.1169, 0.1297], ["O", 0.0947, 0.5019, 0.3905], ["Si", 0.6922, 0.7914, 0.4531], ["O", 0.029, 0.2308, 0.8451], ["O", 0.9265, 0.3078, 0.0403], ["Si", 0.3855, 0.1504, 0.0257], ["O", 0.2553, 0.6607, 0.7317], ["O", 0.2394, 0.8166, 0.497], ["O", 0.7689, 0.6046, 0.9845], ["O", 0.6582, 0.7638, 0.0935], ["Si", 0.1625, 0.8719, 0.0607], ["O", 0.919, 0.0701, 0.0042], ["O", 0.1401, 0.9777, 0.1396], ["Si", 0.4352, 0.5718, 0.9579], ["Ge", 0.9415, 0.937, 0.9402], ["O", 0.8179, 0.3855, 0.2121], ["O", 0.4546, 0.2871, 0.3683], ["Ge", 0.7803, 0.3425, 0.7705], ["Si", 0.2685, 0.3698, 0.9353], ["O", 0.0707, 0.386, 0.2115], ["O", 0.0709, 0.8746, 0.9616], ["O", 0.8729, 0.4464, 0.8178], ["O", 0.4517, 0.512, 0.3231], ["O", 0.3977, 0.9216, 0.3894], ["O", 0.1189, 0.1865, 0.072], ["O", 0.3148, 0.1111, 0.1334], ["O", 0.1073, 0.205, 0.4701], ["Si", 0.1976, 0.155, 0.557], ["Si", 0.36, 0.736, 0.7722], ["O", 0.5145, 0.5433, 0.6123], ["O", 0.2078, 0.5654, 0.2144], ["O", 0.9497, 0.2165, 0.3065], ["Si", 0.1592, 0.4586, 0.2819], ["Ge", 0.7949, 0.7273, 0.0569], ["O", 0.6475, 0.4023, 0.7448], ["Si", 0.1971, 0.6973, 0.2414], ["O", 0.1913, 0.0222, 0.5631], ["O", 0.4553, 0.7396, 0.6793], ["O", 0.1083, 0.7132, 0.3401], ["Si", 0.8033, 0.3233, 0.094], ["Ge", 0.4598, 0.2304, 0.501], ["O", 0.62, 0.8932, 0.3968], ["O", 0.6747, 0.9935, 0.0705], ["Ge", 0.5167, 0.9398, 0.3114], ["Si", 0.8541, 0.7224, 0.3054], ["Si", 0.9615, 0.4955, 0.7261], ["Si", 0.397, 0.3856, 0.2996], ["O", 0.5018, 0.8808, 0.9496], ["Ge", 0.4924, 0.5218, 0.182], ["O", 0.6253, 0.7201, 0.5438], ["O", 0.6328, 0.5301, 0.1488], ["Si", 0.3751, 0.9218, 0.9231], ["Si", 0.1121, 0.293, 0.7578], ["Ge", 0.1315, 0.8927, 0.561], ["O", 0.3494, 0.4748, 0.9285], ["Si", 0.3413, 0.7976, 0.4143], ["O", 0.0071, 0.0237, 0.3874], ["O", 0.8672, 0.6859, 0.175], ["O", 0.3395, 0.2654, 0.9796], ["O", 0.4239, 0.6093, 0.0887], ["O", 0.7258, 0.7118, 0.3486], ["O", 0.1558, 0.1412, 0.2803], ["O", 0.34, 0.8662, 0.8059], ["O", 0.1542, 0.7586, 0.1306], ["O", 0.1565, 0.2015, 0.674], ["O", 0.8892, 0.8524, 0.3073], ["O", 0.7419, 0.2054, 0.1237], ["O", 0.0871, 0.6407, 0.5511], ["O", 0.7111, 0.2527, 0.3665], ["Si", 0.0501, 0.6252, 0.4239], ["O", 0.5087, 0.3266, 0.5961], ["O", 0.4094, 0.6768, 0.8822], ["Si", 0.6725, 0.5169, 0.0187], ["O", 0.8456, 0.8317, 0.9703], ["O", 0.998, 0.8654, 0.5191], ["O", 0.595, 0.0741, 0.2764], ["O", 0.8248, 0.3108, 0.6338], ["O", 0.2875, 0.8776, 0.0138], ["O", 0.9207, 0.6404, 0.39], ["O", 0.0505, 0.3974, 0.7001], ["O", 0.8816, 0.3967, 0.4362], ["O", 0.9279, 0.0068, 0.8087], ["O", 0.3104, 0.7499, 0.2915], ["O", 0.4251, 0.7067, 0.4692], ["O", 0.0249, 0.6081, 0.766], ["Ge", 0.0657, 0.3201, 0.0833], ["Si", 0.0498, 0.1458, 0.3635], ["O", 0.2235, 0.3406, 0.8138], ["O", 0.7937, 0.2183, 0.8468], ["O", 0.5582, 0.1203, 0.4923], ["O", 0.5136, 0.1661, 0.0661], ["Ge", 0.9176, 0.1419, 0.8734], ["O", 0.3765, 0.057, 0.9279], ["Si", 0.1819, 0.1033, 0.1566], ["Ge", 0.8421, 0.308, 0.3317], ["Si", 0.504, 0.6735, 0.5742], ["Ge", 0.582, 0.8808, 0.0675], ["O", 0.1583, 0.4012, 0.0074], ["O", 0.8003, 0.0543, 0.4304], ["O", 0.5626, 0.5281, 0.9419], ["O", 0.3271, 0.1876, 0.5347], ["Ge", 0.1193, 0.6857, 0.6854], ["O", 0.7946, 0.8517, 0.5108], ["O", 0.4876, 0.8974, 0.1779], ["Si", 0.5896, 0.4312, 0.6226], ["Si", 0.821, 0.4203, 0.5517], ["O", 0.2645, 0.3816, 0.3168]]}, "structure_after_r2scan": {"lattice_angstrom": [[11.823, -0.054, -0.185], [-0.054, 11.91, 0.292], [-0.185, 0.292, 12.569]], "sites_fractional": [["Ge", 0.6787, 0.1179, 0.4006], ["O", 0.7343, 0.388, 0.0142], ["O", 0.6787, 0.4566, 0.5237], ["O", 0.8819, 0.5211, 0.5992], ["O", 0.4269, 0.3766, 0.1738], ["O", 0.1473, 0.8259, 0.6788], ["Ge", 0.8932, 0.9295, 0.4443], ["Ge", 0.638, 0.1157, 0.1324], ["O", 0.0956, 0.4955, 0.3927], ["Si", 0.6828, 0.7892, 0.4506], ["O", 0.0247, 0.2111, 0.8025], ["O", 0.9391, 0.3148, 0.0443], ["Si", 0.3871, 0.1436, 0.0298], ["O", 0.2553, 0.6513, 0.7453], ["O", 0.2183, 0.8617, 0.4676], ["O", 0.7801, 0.6041, 0.0077], ["O", 0.6536, 0.7553, 0.1092], ["Si", 0.1591, 0.8671, 0.06], ["O", 0.9239, 0.079, 0.9875], ["O", 0.1458, 0.9732, 0.1335], ["Si", 0.444, 0.5667, 0.953], ["Ge", 0.9321, 0.9377, 0.9443], ["O", 0.8331, 0.3834, 0.2097], ["O", 0.464, 0.2816, 0.3676], ["Ge", 0.7718, 0.3443, 0.7527], ["Si", 0.2685, 0.3683, 0.9386], ["O", 0.0822, 0.3864, 0.2161], ["O", 0.0647, 0.8761, 0.9638], ["O", 0.8655, 0.4489, 0.7987], ["O", 0.4618, 0.5107, 0.3119], ["O", 0.3962, 0.9386, 0.3799], ["O", 0.125, 0.1893, 0.0839], ["O", 0.3234, 0.1059, 0.1392], ["O", 0.1236, 0.2057, 0.4609], ["Si", 0.2054, 0.1633, 0.56], ["Si", 0.3612, 0.7356, 0.774], ["O", 0.4956, 0.546, 0.6011], ["O", 0.2162, 0.5695, 0.2293], ["O", 0.9573, 0.2134, 0.3128], ["Si", 0.1651, 0.4584, 0.2919], ["Ge", 0.7943, 0.7256, 0.0788], ["O", 0.6379, 0.4069, 0.7279], ["Si", 0.1931, 0.7016, 0.2457], ["O", 0.1702, 0.0384, 0.6012], ["O", 0.4445, 0.7435, 0.6747], ["O", 0.1062, 0.7094, 0.3407], ["Si", 0.817, 0.3204, 0.0987], ["Ge", 0.4657, 0.2236, 0.497], ["O", 0.6192, 0.8925, 0.3826], ["O", 0.6795, 0.9886, 0.0855], ["Ge", 0.5127, 0.9451, 0.3015], ["Si", 0.8532, 0.7224, 0.3211], ["Si", 0.9541, 0.501, 0.7109], ["Si", 0.4023, 0.3832, 0.3017], ["O", 0.5034, 0.8754, 0.9604], ["Ge", 0.4927, 0.514, 0.1747], ["O", 0.6042, 0.7241, 0.5346], ["O", 0.6358, 0.5146, 0.1487], ["Si", 0.3735, 0.9133, 0.9293], ["Si", 0.1132, 0.2985, 0.7451], ["Ge", 0.1247, 0.909, 0.5606], ["O", 0.3572, 0.4693, 0.9213], ["Si", 0.3252, 0.8205, 0.4072], ["O", 0.0175, 0.0182, 0.4081], ["O", 0.8681, 0.6906, 0.1969], ["O", 0.3383, 0.259, 0.9802], ["O", 0.4269, 0.6014, 0.0767], ["O", 0.723, 0.7067, 0.3592], ["O", 0.1602, 0.1226, 0.2818], ["O", 0.3437, 0.8637, 0.8136], ["O", 0.1421, 0.7548, 0.1346], ["O", 0.1851, 0.2437, 0.6557], ["O", 0.89, 0.8534, 0.3257], ["O", 0.7568, 0.1989, 0.1298], ["O", 0.1084, 0.6351, 0.5463], ["O", 0.7134, 0.2533, 0.3553], ["Si", 0.0561, 0.6187, 0.4277], ["O", 0.5006, 0.3272, 0.5841], ["O", 0.426, 0.6739, 0.875], ["Si", 0.681, 0.5109, 0.0269], ["O", 0.8371, 0.8368, 0.994], ["O", 0.9853, 0.8689, 0.5451], ["O", 0.5942, 0.0791, 0.2731], ["O", 0.8139, 0.312, 0.6236], ["O", 0.2834, 0.8604, 0.0119], ["O", 0.9222, 0.6374, 0.4046], ["O", 0.0482, 0.4067, 0.6924], ["O", 0.8744, 0.397, 0.4327], ["O", 0.9037, 0.9941, 0.8112], ["O", 0.3022, 0.7705, 0.2896], ["O", 0.3928, 0.7209, 0.4754], ["O", 0.016, 0.6162, 0.7457], ["Ge", 0.0783, 0.3256, 0.0933], ["Si", 0.0606, 0.1388, 0.3664], ["O", 0.2066, 0.3411, 0.8285], ["O", 0.7864, 0.2196, 0.8322], ["O", 0.5703, 0.1184, 0.4919], ["O", 0.5205, 0.1638, 0.0616], ["Ge", 0.9094, 0.1367, 0.853], ["O", 0.3713, 0.0492, 0.9404], ["Si", 0.1882, 0.0969, 0.1619], ["Ge", 0.8494, 0.3075, 0.3308], ["Si", 0.4823, 0.6807, 0.5709], ["Ge", 0.5816, 0.8772, 0.0775], ["O", 0.1714, 0.407, 0.0178], ["O", 0.8052, 0.0559, 0.4289], ["O", 0.5739, 0.5248, 0.945], ["O", 0.3383, 0.1633, 0.5303], ["Ge", 0.1268, 0.6823, 0.6764], ["O", 0.7826, 0.8495, 0.5127], ["O", 0.4825, 0.8994, 0.176], ["Si", 0.578, 0.4367, 0.6091], ["Si", 0.8114, 0.4229, 0.54], ["O", 0.2714, 0.3812, 0.3324]]}, "run_times": ["r²SCAN and HSE06 on the channel in our DFT code, 2 runs (3 to 12 atoms): 8 to 30 s each on 16 vCPUs (AMD EPYC, Intel Xeon).", "melt, quench and vibrations of the glass with PET-MAD, 6 runs (114 atoms): 1,279 to 2,424 s each on 4 vCPUs (AMD EPYC, Intel Xeon).", "r²SCAN relaxation of the glass in our DFT code, 6 runs (114 atoms): 92 to 279 s each on 16 vCPUs (AMD EPYC, Intel Xeon).", "levels of the glass in our DFT code, once with HSE06 and twice with dielectric-dependent PBE0, 6 runs (114 atoms): 265 to 495 s each on 16 vCPUs (AMD EPYC, Intel Xeon).", "melt and quench of the film with PET-MAD, 16 runs (138 atoms): 881 to 2,428 s each on 4 vCPUs (AMD EPYC, Intel Xeon).", "relaxation of the sheet on the film with PET-MAD and D3, 16 runs (174 atoms): 375 to 649 s each on 4 vCPUs (AMD EPYC, Intel Xeon).", "r²SCAN+rVV10 relaxation of the stack in our DFT code, 16 runs (174 atoms): 62 to 186 s each on 16 vCPUs (AMD EPYC, Intel Xeon)."]}